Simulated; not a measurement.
{"formula": "Li4Al3Ge3O12Br", "space_group": "P-43n", "property": "Bader charges", "method": {"name": "r²SCAN, with Bader's analysis of the density", "program": "our DFT code", "known_error": "In our tests on over 100 crystals, our DFT code's and VASP's mean charges of an element differed by 0.01 e in the median, and by about 0.3 e at most, in perchlorates, where our DFT code's match a calculation with all the electrons."}, "notes": ["A Bader charge is not an oxidation state: in a salt it's usually smaller, and in an alloy it also counts how the atoms share the space.", "Our own script averages the atoms' charges, and gives any maximum of the density on a bond between two like atoms of a non-metal or metalloid to those atoms.", "The remaining notes are on the crystal's structure and ground state.", "The gap in r²SCAN is typically 20 to 30% too narrow, by our tests."], "values": {"mean_charges_e": {"Li": 0.91, "Al": 2.57, "Ge": 2.49, "O": -1.5, "Br": -0.88}, "mean_basin_volumes_Å3": {"Li": 3.5, "Al": 3.5, "Ge": 7.9, "O": 18.6, "Br": 51.8}}, "structure": {"cell": {"a": 8.645}, "sites": [["Li", "8e", 0.1791, 0.1791, 0.1791], ["Al", "6c", 0.25, 0.5, 0], ["Ge", "6d", 0.25, 0, 0.5], ["O", "24i", 0.0971, 0.3621, 0.6384], ["Br", "2a", 0, 0, 0]], "relaxed_in": "r²SCAN", "starting_structure": "a calculated one from the Materials Project"}, "ground_state": {"method": "r²SCAN", "program": "our DFT code", "energy_above_hull_meV_per_atom": 2, "magnetic_order": "none"}, "run_times": {"this_property": ["Our DFT code, r²SCAN single point with Bader charges (46 atoms, 54 k-points): 50 s on 4 vCPUs (AMD EPYC)."]}}